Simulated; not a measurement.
{"formula": "C10H16O5", "space_group": "P-1", "property": "electric field gradients and quadrupole couplings", "method": {"name": "r²SCAN+rVV10", "program": "dft", "known_error": "In our tests on 74 crystals, 83 quadrupole couplings of various elements lay typically 10% from the measured ones, and within 25% four times in five, though small ones can be far off."}, "notes": ["The gradients are for atoms at rest. Vzz is the tensor's principal value of largest size. A coupling is the size of eQVzz/h, for the isotope's tabulated quadrupole moment Q (Stone, IAEA, INDC(NDS)-0833, 2021). A site's number counts its element's sites in the structure's order.", "Our tests had no ²H. Where water or a CH₃, NH₃ or NH₄ group turns, a measured coupling is an average, and can be far smaller.", "The remaining notes are on the crystal's structure and ground state.", "In a crystal of molecules, the gap in r²SCAN+rVV10 was typically 35 to 45% narrower than by G₀W₀ in our tests."], "caution": "Some of these results are doubtful; see the notes after them.", "structure": {"cell": {"a": 6.245, "b": 6.399, "c": 13.887, "alpha": 86.62, "beta": 89.63, "gamma": 64.22}, "sites": [["C", "2i", 0.0119, 0.4875, 0.3338], ["C", "2i", 0.0453, 0.2581, 0.6559], ["C", "2i", 0.1587, 0.7639, 0.3956], ["C", "2i", 0.1563, 0.0504, 0.911], ["C", "2i", 0.1612, 0.5392, 0.735], ["C", "2i", 0.1618, 0.4134, 0.8319], ["C", "2i", 0.2236, 0.1528, 0.821], ["C", "2i", 0.2622, 0.1391, 0.5926], ["C", "2i", 0.3219, 0.4368, 0.9065], ["C", "2i", 0.485, 0.0089, 0.7987], ["H", "2i", -0.0129, 0.5949, 0.5952], ["H", "2i", -0.029, 0.1565, 0.9277], ["H", "2i", -0.0165, 0.4908, 0.862], ["H", "2i", 0.1208, 0.9467, 0.3989], ["H", "2i", 0.1106, 0.723, 0.7444], ["H", "2i", 0.1925, 0.4038, 0.3064], ["H", "2i", 0.1884, 0.681, 0.4684], ["H", "2i", 0.1787, 0.8759, 0.8983], ["H", "2i", 0.2671, 0.0414, 0.9729], ["H", "2i", 0.3199, 0.6759, 0.3549], ["H", "2i", 0.3393, 0.4694, 0.7052], ["H", "2i", 0.4025, 1.0034, 0.1392], ["H", "2i", 0.4125, 0.4977, 0.0731], ["H", "2i", 0.4749, 0.8504, 0.5458], ["H", "2i", 0.4544, 0.9178, 0.2626], ["H", "2i", 0.4883, 0.1659, 0.2161], ["O", "2i", 0.0694, 0.137, 0.7475], ["O", "2i", 0.2838, 0.4288, 0.9935], ["O", "2i", 0.3342, 0.2516, 0.5377], ["O", "2i", 0.35, 0.9117, 0.5965], ["O", "2i", 0.503, 0.4681, 0.8721]], "relaxed_in": "r²SCAN+rVV10", "starting_structure": "a measured one from the Crystallography Open Database"}, "values": {"sites": {"C1": {"Vzz_1e21_V_per_m2": -0.71, "asymmetry": 0.94}, "C2": {"Vzz_1e21_V_per_m2": 3.13, "asymmetry": 0.44}, "C3": {"Vzz_1e21_V_per_m2": 1.12, "asymmetry": 0.08}, "C4": {"Vzz_1e21_V_per_m2": 0.7, "asymmetry": 0.21}, "C5": {"Vzz_1e21_V_per_m2": 0.84, "asymmetry": 0.92}, "C6": {"Vzz_1e21_V_per_m2": -0.91, "asymmetry": 0.9}, "C7": {"Vzz_1e21_V_per_m2": 3.59, "asymmetry": 0.31}, "C8": {"Vzz_1e21_V_per_m2": 4.21, "asymmetry": 0.82}, "C9": {"Vzz_1e21_V_per_m2": 4.07, "asymmetry": 0.84}, "C10": {"Vzz_1e21_V_per_m2": 0.57, "asymmetry": 0.65}, "H1": {"Vzz_1e21_V_per_m2": 2.81, "asymmetry": 0.03, "isotope": "2H", "quadrupole_coupling_size_MHz": 0.194, "highest_NQR_line_MHz": 0.147}, "H2": {"Vzz_1e21_V_per_m2": 2.84, "asymmetry": 0.04, "isotope": "2H", "quadrupole_coupling_size_MHz": 0.196, "highest_NQR_line_MHz": 0.149}, "H3": {"Vzz_1e21_V_per_m2": 2.64, "asymmetry": 0.01, "isotope": "2H", "quadrupole_coupling_size_MHz": 0.182, "highest_NQR_line_MHz": 0.137}, "H4": {"Vzz_1e21_V_per_m2": 2.81, "asymmetry": 0.03, "isotope": "2H", "quadrupole_coupling_size_MHz": 0.194, "highest_NQR_line_MHz": 0.147}, "H5": {"Vzz_1e21_V_per_m2": 2.66, "asymmetry": 0.04, "isotope": "2H", "quadrupole_coupling_size_MHz": 0.184, "highest_NQR_line_MHz": 0.14}, "H6": {"Vzz_1e21_V_per_m2": 2.72, "asymmetry": 0.03, "isotope": "2H", "quadrupole_coupling_size_MHz": 0.188, "highest_NQR_line_MHz": 0.142}, "H7": {"Vzz_1e21_V_per_m2": 2.77, "asymmetry": 0.04, "isotope": "2H", "quadrupole_coupling_size_MHz": 0.191, "highest_NQR_line_MHz": 0.145}, "H8": {"Vzz_1e21_V_per_m2": 2.9, "asymmetry": 0.03, "isotope": "2H", "quadrupole_coupling_size_MHz": 0.2, "highest_NQR_line_MHz": 0.152}, "H9": {"Vzz_1e21_V_per_m2": 2.84, "asymmetry": 0.05, "isotope": "2H", "quadrupole_coupling_size_MHz": 0.196, "highest_NQR_line_MHz": 0.149}, "H10": {"Vzz_1e21_V_per_m2": 2.84, "asymmetry": 0.03, "isotope": "2H", "quadrupole_coupling_size_MHz": 0.196, "highest_NQR_line_MHz": 0.149}, "H11": {"Vzz_1e21_V_per_m2": 2.8, "asymmetry": 0.01, "isotope": "2H", "quadrupole_coupling_size_MHz": 0.193, "highest_NQR_line_MHz": 0.146}, "H12": {"Vzz_1e21_V_per_m2": 2.8, "asymmetry": 0.04, "isotope": "2H", "quadrupole_coupling_size_MHz": 0.194, "highest_NQR_line_MHz": 0.147}, "H13": {"Vzz_1e21_V_per_m2": 2.19, "asymmetry": 0.16, "isotope": "2H", "quadrupole_coupling_size_MHz": 0.152, "highest_NQR_line_MHz": 0.12}, "H14": {"Vzz_1e21_V_per_m2": 2.4, "asymmetry": 0.15, "isotope": "2H", "quadrupole_coupling_size_MHz": 0.166, "highest_NQR_line_MHz": 0.13}, "H15": {"Vzz_1e21_V_per_m2": 2.82, "asymmetry": 0.03, "isotope": "2H", "quadrupole_coupling_size_MHz": 0.195, "highest_NQR_line_MHz": 0.147}, "H16": {"Vzz_1e21_V_per_m2": 2.8, "asymmetry": 0.03, "isotope": "2H", "quadrupole_coupling_size_MHz": 0.193, "highest_NQR_line_MHz": 0.146}, "O1": {"Vzz_1e21_V_per_m2": 18.5, "asymmetry": 0.98, "isotope": "17O", "quadrupole_coupling_size_MHz": 11.5, "highest_NQR_line_MHz": 3.04}, "O2": {"Vzz_1e21_V_per_m2": -13.6, "asymmetry": 0.32, "Vzz_axis": "at 87° to its shortest bond (to C)", "isotope": "17O", "quadrupole_coupling_size_MHz": 8.42, "highest_NQR_line_MHz": 2.48}, "O3": {"Vzz_1e21_V_per_m2": -13.5, "asymmetry": 0.28, "Vzz_axis": "at 87° to its shortest bond (to C)", "isotope": "17O", "quadrupole_coupling_size_MHz": 8.39, "highest_NQR_line_MHz": 2.48}, "O4": {"Vzz_1e21_V_per_m2": 12.5, "asymmetry": 0.17, "Vzz_axis": "at 45° to the line to its nearest atom, an H", "isotope": "17O", "quadrupole_coupling_size_MHz": 7.72, "highest_NQR_line_MHz": 2.3}, "O5": {"Vzz_1e21_V_per_m2": 12.1, "asymmetry": 0.2, "Vzz_axis": "at 47° to the line to its nearest atom, an H", "isotope": "17O", "quadrupole_coupling_size_MHz": 7.47, "highest_NQR_line_MHz": 2.22}}}, "ground_state": {"method": "r²SCAN+rVV10", "program": "dft", "energy_above_hull_meV_per_atom": 127, "magnetic_order": "none"}, "notes_on_the_results": {"notes": ["By Löwdin's projections, O1's p orbital along the axis of Vzz holds 1.23 electrons, and the two across it 1.75 each on average; O2's p orbital along the axis of Vzz holds 1.81 electrons, and the two across it 1.49 each on average; O3's p orbital along the axis of Vzz holds 1.81 electrons, and the two across it 1.49 each on average. These counts move charge from anions to cations, so they compare only between sites with like neighbours, and to about 0.03 electron. In our tests such counts followed large changes of a gradient, but not always those of about 10%.", "Where the asymmetry is near 1, Vzz's sign and axis say little.", "The remaining notes are on the crystal's structure and ground state.", "Its volume ends 5% smaller than in the measured structure from which it began. The calculation leaves out thermal and zero-point expansion."]}, "run_times": {"this_property": ["r²SCAN+rVV10 single point with electric field gradients (62 atoms, 96 k-points): 14 s on 16 vCPUs (AMD EPYC).", "r²SCAN+rVV10 single point (62 atoms, 96 k-points): 44 s on 16 vCPUs (Intel Xeon).", "Together these used 15 vCPU-minutes."]}}